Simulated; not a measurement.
{"formula": "SrCu(CO3)2", "space_group": "P-1", "property": "band gap and magnetic moments under pressure", "method": {"name": "r²SCAN, from cells of slightly less and more volume with the shape and atoms relaxed, at 0 K", "program": "dft", "known_error": "In our tests of r²SCAN on nine mostly stiff crystals without moments, the gap's dE/d ln V was on average 1.0 eV from the measured one and its dE/dP 7 meV per GPa, though a soft crystal's error per GPa can be many times that, and those tests say nothing of a magnet's slopes."}, "notes": ["The remaining notes are on the crystal's structure and ground state.", "r²SCAN can choose the wrong magnetic order, or give one to a crystal that really has none."], "caution": "The crystal's structure or ground state is in some doubt; see the notes after the results.", "structure": {"cell": {"a": 4.617, "b": 5.136, "c": 6.027, "alpha": 70.28, "beta": 72.21, "gamma": 63.73}, "sites": [["Sr", "1a", 0, 0, 0], ["Cu", "1h", 0.5, 0.5, 0.5], ["C", "2i", 0.1914, 0.2946, 0.2742], ["O", "2i", 0.1071, 0.6629, 0.7295], ["O", "2i", 0.2371, 0.5158, 0.2954], ["O", "2i", 0.4215, 0.0516, 0.2413]], "relaxed_in": "r²SCAN", "starting_structure": "a calculated one from the Alexandria database"}, "values": {"gap_slope_with_pressure_meV_per_GPa": 31.5, "gap_slope_with_log_volume_eV": -1.4, "least_direct_gap_slope_with_log_volume_eV": 3.7, "log_moment_slope_with_log_volume": 0.15, "hydrostatic_bulk_modulus_GPa": 44.4}, "ground_state": {"method": "r²SCAN", "program": "dft", "energy_above_hull_meV_per_atom": 18, "band_gap_eV": 1.65, "magnetic_order": "ferromagnetic", "kind_of_order_is_decided_in_this_method": false}, "notes_on_the_results": {"notes": ["With 2% less and more volume (steps of 0.02 in ln V), and the shape and atoms relaxed, in the same magnetic order, the pressure changes by +1.03 and −0.74 GPa, which is a bulk modulus of 44.4 GPa. Each 1% of volume changes a by −0.04%, b by 0.43% and c by 0.19%, and the angles too.", "The r²SCAN gap changes by +29 meV when squeezed and by −27 meV when stretched, so dE/d ln V is −1.40 eV and dE/dP is 31.5 meV per GPa.", "The least direct gap changes by −83 meV when squeezed and by +65 meV when stretched, so its dE/d ln V is 3.70 eV and its dE/dP is −83.3 meV per GPa.", "The integral of the spin density's size, which is 0.11 μB per atom, changes by −0.30% when squeezed and by +0.30% when stretched, so d ln m/d ln V is 0.15. The net moment doesn't change.", "The remaining notes are on the crystal's structure and ground state.", "The crystal's relaxation moved far from the starting structure.", "The crystal's relaxation began in space group R-3 with 10 atoms in the primitive cell, and didn't keep that symmetry.", "The magnetic order is undecided, since the lowest states are too close to rank with confidence.", "The gap depends on the order: in r²SCAN and on the same k-points, another state, with opposed spins and no net moment, has a gap that is 0.06 eV wider.", "Without a U, the gap in r²SCAN of a compound with moments on an open d shell can be several times too narrow."]}, "run_times": {"this_property": ["r²SCAN relaxation in a fixed cell, 11 runs (10 atoms, 336 k-points, spin-polarised): from 17 s (1 step) to 79 s (6 steps) on 16 vCPUs (Intel Xeon), summing to 8.1 min.", "r²SCAN single point with band energies, 3 runs (10 atoms, 336 k-points, spin-polarised): from 13 s (bands at 135 k-points) to 30 s (bands at 134 k-points) on 16 vCPUs (Intel Xeon), summing to 67 s.", "Together these used 2.5 vCPU-hours."]}}